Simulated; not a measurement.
{"formula": "HfO2", "space_group": "Pbca", "property": "point defect", "of": {"defect": "Sc on Hf's site"}, "method": {"name": "r²SCAN supercell at one k-point, searched from several starting structures in PBEsol, relaxed in VASP, given its energies by single points in our DFT code, corrected for its size, and set against HSE06's band edges, with VASP's changes of energy in a larger supercell of 192 atoms", "program": "VASP 6.6.1 for the supercells' structures, with our DFT code for their energies, our DFT code for the band edges and the permittivity, and pydefect 0.10.1 for the correction", "known_error": "Twenty-four acceptors' levels were 0.26 eV from measured ones on average, and mostly too deep, and localised holes were up to 0.8 eV too deep; formation energies were 0.5 eV off for Schottky and Frenkel pairs, nearly all in halides, and a like calculation of neutral oxygen vacancies was 0.8 eV off; those tests had no larger supercell, with which 21 acceptors' error fell from 0.22 to 0.16 eV. All those tests but the oxygen vacancies' had VASP's energies for the supercells, and not our DFT code's. The cells weren't relaxed again in our DFT code, which would usually change the energies only slightly. A capture's relaxation and emission peak are more sensitive to that."}, "notes": ["Charges from +1 to −1 were calculated, in a supercell of 96 atoms whose images lie 10.5 Å apart. There, at one mean-value k-point, away from Γ, VASP relaxed 24 defect structures with PBEsol, and then, with r²SCAN, the best at each charge that the defect held. A relaxation stops, often at its first step in the second functional, once it is predicted to gain under 4 meV more in the first or 8 meV in the second, and that gain is counted. One that runs out of steps may have up to 50 meV left. The size correction (after Kumagai and Oba) uses a static permittivity of 19 to 23 by axis.", "Where Sc has a partly filled d or f shell, its levels are less sure, since r²SCAN misplaces such a shell.", "The remaining notes are on the crystal's structure and ground state.", "The measured crystal that matches it was made under high pressure, and may be only metastable at normal pressure.", "A real form can lie above another if it is made at high pressure or temperature. DFT can also misrank two forms, as r²SCAN puts rutile above anatase, and hcp Co above bcc.", "The gap in r²SCAN is typically 20 to 30% too narrow, by our tests."], "caution": "Some of these results are doubtful; see the notes after them.", "values": {"host_band_gap_eV": 5.97, "stable_charges": [1, 0, -1], "transition_levels": [{"charges": "+1/0", "above_valence_band_eV": null, "below_conduction_band_eV": null}, {"charges": "0/-1", "above_valence_band_eV": 0.99, "below_conduction_band_eV": 4.98, "kind": "hole localised at the defect"}], "formation_energy_with_fermi_level_at_valence_band_top_eV": {"+1": 0.74, "0": 1.64, "-1": 2.63}, "formation_energy_with_fermi_level_in_mid_gap_eV": -0.35, "growth_for_these_energies": {"favours_the_defect": "most", "chemical_potentials_from_elements_at_0_K_eV": {"Sc": -7.99, "Hf": -9.16}, "in_equilibrium_with": ["O₂ gas at 1000 K and 1 bar", "solid Sc₂O₃ from the Materials Project"]}, "unpaired_electrons": {"+1": 0, "0": 1, "-1": 0}, "capture_of_a_carrier": {"charge_before": 0, "captures": "electron", "zero_phonon_line_eV": 4.98, "relaxation_energy_eV": 1.13, "mean_phonon_energy_meV": 52, "huang_rhys_factor": 21.8, "classical_barrier_to_nonradiative_capture_eV": 3.3, "emission_peak_if_radiative_eV": 3.85, "emission_width_at_300_K_eV": 0.65}}, "structure": {"cell": {"a": 5.063, "b": 10.012, "c": 5.23}, "sites": [["Hf", "8c", 0.2453, 0.1155, 0.0351], ["O", "8c", 0.0023, 0.0229, 0.7385], ["O", "8c", 0.1275, 0.7102, 0.3742]], "relaxed_in": "r²SCAN", "starting_structure": "a measured one from the Crystallography Open Database"}, "ground_state": {"method": "r²SCAN", "program": "our DFT code", "energy_above_hull_meV_per_atom": 15, "magnetic_order": "none"}, "notes_on_the_results": {"notes": ["Aligned by the mean electrostatic potential, HSE06's valence-band top lies 0.72 eV below r²SCAN's, and its conduction-band bottom 0.46 eV above r²SCAN's, whose gap is 4.79 eV with the supercell's settings. These values leave out spin–orbit coupling, which hardly changes the ground state's gap. Unless it is said below, a deep level stays put while those edges move, so its depth changes by that edge's shift.", "The formation energies and levels are from single points in our DFT code with r²SCAN, at the same k-point, on the structures that VASP relaxed: the perfect cell's and the defect's at charges of +1, 0 and −1, and also as the trapped hole distorts it. The elements' energies are our DFT code's too, as the chemical potentials are. The structures, the spins, the orbitals that decide which states count, the changes in the larger supercell and the relaxation that follows a capture are VASP's. So are r²SCAN's own gap and band edges above, and the energy by which the perfect crystal traps a carrier, which therefore compares only roughly with the energies here.", "With r²SCAN, VASP also relaxed the states that are stable or nearly so in a larger supercell, of 192 atoms whose images lie 14.2 Å apart, and corrected them likewise. That changed their energies by −0.02 eV at +1, 0.00 eV at 0 with the hole trapped and 0.00 eV at −1. The results include those changes, while the structures, the relaxation that follows a capture and any other state's energy are the first cell's. Counting from the valence-band top, the first cell alone gave (+1/0) unsettled at 0.88 eV; (0/−1) at 0.99 eV.", "The level (+1/0) isn't settled, since if the localised hole comes out too deep, it comes out too near the valence band. The crossing (+1/−1) doesn't depend on that, and lies 0.94 eV above the valence-band top. At the level (0/−1) the hole is localised on a single O (one with 2 Hf and 1 Sc neighbours). Its energy is taken from the orbital that it empties, in the distorted cell with that orbital filled, since r²SCAN would spread it out, and moves with the valence-band top from r²SCAN to HSE06.", "At a charge of −1, it has 7 O at 2.07 to 2.25 Å, where Hf had 7 O at 2.04 to 2.21 Å. At a charge of +1, it has 7 O at 2.05 to 2.24 Å, where Hf had 7 O at 2.04 to 2.21 Å, and lies 0.3 Å off the site, and one O atom has moved 0.9 Å off its site. At a charge of 0 the defect has the localised hole. 70% of its orbital is on one O, with 8% on another O nearby. The first O's bond to Sc, of 2.07 Å, lengthens by 0.09 Å, and its 2 bonds to Hf, of 2.07 to 2.11 Å, lengthen by 0.14 Å.", "At a charge of 0 the defect can capture an electron from the conduction-band bottom, which frees 4.98 eV. The atoms then move, by 2.6 amu^½ Å in mass-weighted distance, and give 1.13 eV to phonons, so the emission peaks at 3.85 eV. Of that relaxation, 0.32 eV is the correction for the cell's size, mostly for the ions' polarisation beyond it. The motion and its forces are only those within the cell. By the forces that set off that motion, the phonons' mean energy is 52 meV, and so the Huang–Rhys factor is 22. That makes the band 0.57 eV wide at half its height in the cold, and 0.65 eV at 300 K. The two states' parabolas cross 3.3 eV up, which is the classical barrier to capture without light. Any error in HSE06's gap passes into these energies. Stiff modes rule the phonons' mean energy, so the Huang–Rhys factor is a lower bound. In our tests in GaN, this method's emission peaks were 0.15 to 0.9 eV too low.", "By this method a hole also traps itself in the perfect crystal, by 0.63 eV, so no more than the rest of its depth binds it to the defect.", "These numbers aren't settled, and are only for information. Counted from the valence-band top, the runs put the level (+1/0) at 0.90 eV.", "O₂ is taken as no richer than at 1000 K and 1 bar, and all else is at 0 K. With the Fermi level less than 3.34 eV below the conduction-band bottom its energy is below zero, so it would form until it had pushed the Fermi level back.", "The charge 0 is stable by only 0.04 eV, which is within this method's error, so it may not be stable at all. This Sc has no valence electron left to give once the defect's charge is −1, so at +1 the further holes are on the host's atoms, some of which may have formed a new bond. Only the nearest neighbours are listed, so longer bonds may be left out. HSE06 often makes so wide a gap too narrow, by a few tenths of an eV or, in the widest, by over 2 eV, so levels may lie further from one edge or both than is given, and one just inside the true gap may be missed. The edges' error also passes into the formation energies of charged states, and of those with a shallow or localised carrier.", "The remaining notes are on the crystal's structure and ground state.", "The crystal lies 15 meV per atom above another structure of this formula, a measured one (COD 1528988) in space group P2_1/c."]}, "run_times": {"this_property": ["Our DFT code, r²SCAN single point, 6 runs: from 27 s (24 atoms, 48 k-points) to 5.1 min (96 atoms, 1 k-point, spin-polarised) on 4 vCPUs, summing to 13 min.", "Our DFT code, HSE06 single point with band energies (24 atoms, 18 k-points, bands at 8 k-points): 4.3 min on 16 vCPUs (Intel Xeon).", "Our DFT code, r²SCAN single point with band energies, 2 runs (24 atoms, 64 k-points): 20 s (bands at 4 k-points) and 28 s (bands at 14 k-points) on 4 vCPUs.", "Our DFT code, r²SCAN DFPT Γ-point phonons, permittivity and Born charges with their ground state (24 atoms, 48 k-points, further k-points of its own for the field's response): 2.5 min on 4 vCPUs (AMD EPYC 9R05).", "pydefect, finite-size charge corrections, 36 runs: 2 to 4 s each on 4 vCPUs, summing to 1.7 min.", "Its runs, timed or not, include those on the perfect crystal, and any on an element, but not those behind its hull of competing phases."]}}